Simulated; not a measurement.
{"formula": "C13H11CuN3O2S", "space_group": "P-1", "property": "Bader charges", "method": {"name": "r²SCAN+rVV10, with Bader's analysis of the density", "program": "our DFT code", "known_error": "In our tests on over 100 crystals, our DFT code's and VASP's mean charges of an element differed by 0.01 e in the median, and by about 0.3 e at most, in perchlorates, where our DFT code's match a calculation with all the electrons."}, "notes": ["Sites are numbered by element in the order of the structure's list, and are given only where an element's atoms differ by 0.05 e or more.", "A Bader charge is not an oxidation state: in a salt it's usually smaller, and in an alloy it also counts how the atoms share the space.", "Our own script averages the atoms' charges, and gives any maximum of the density on a bond between two like atoms of a non-metal or metalloid to those atoms.", "The remaining notes are on the crystal's structure and ground state.", "r²SCAN binds monovalent Cu in oxides too weakly against divalent Cu and the metal, by about 0.1 eV for each Cu atom in our test against measurement. So it makes Cu₂O unstable against CuO and Cu, though the real one is stable.", "Without a U, the gap in r²SCAN+rVV10 of a compound with moments on an open d shell can be several times too narrow.", "r²SCAN+rVV10 can choose the wrong magnetic order, or give one to a crystal that really has none."], "caution": "The crystal's structure or ground state is in some doubt; see the notes after the results.", "structure": {"cell": {"a": 8.072, "b": 9.283, "c": 9.251, "alpha": 68.74, "beta": 72.22, "gamma": 79.79}, "sites": [["Cu", "2i", 0.0819, 0.3415, 0.0488], ["C", "2i", 0.0466, 0.8611, 0.2397], ["C", "2i", 0.0858, 0.1677, 0.6154], ["C", "2i", 0.0835, 0.0166, 0.1532], ["C", "2i", 0.1236, 0.8935, 0.6584], ["C", "2i", 0.1449, 0.7424, 0.178], ["C", "2i", 0.1703, 0.0446, 0.5658], ["C", "2i", 0.2191, 0.0533, 0.0079], ["C", "2i", 0.2768, 0.7775, 0.0402], ["C", "2i", 0.3192, 0.9341, 0.9524], ["C", "2i", 0.3536, 0.3744, 0.2356], ["C", "2i", 0.3811, 0.2435, 0.8026], ["C", "2i", 0.4599, 0.9784, 0.815], ["C", "2i", 0.4915, 0.1326, 0.7415], ["O", "2i", 0.1177, 0.5324, 0.8617], ["O", "2i", 0.184, 0.5876, 0.535], ["N", "2i", 0.0008, 0.8635, 0.7965], ["N", "2i", 0.2486, 0.2049, 0.9324], ["N", "2i", 0.2623, 0.3809, 0.1557], ["H", "2i", 0.1168, 0.2859, 0.5442], ["H", "2i", 0.114, 0.6234, 0.245], ["H", "2i", 0.1565, 0.5499, 0.6527], ["H", "2i", 0.1847, 0.7953, 0.6196], ["H", "2i", 0.2286, 0.5687, 0.849], ["H", "2i", 0.2729, 0.0633, 0.455], ["H", "2i", 0.2731, 0.5142, 0.4986], ["H", "2i", 0.3537, 0.6861, -0.0035], ["H", "2i", 0.4031, 0.3658, 0.7469], ["H", "2i", 0.3994, 0.828, 0.3622], ["H", "2i", 0.4578, 0.1109, 0.2285], ["S", "2i", 0.4825, 0.3604, 0.3465]], "relaxed_in": "r²SCAN+rVV10", "starting_structure": "a measured one from the Crystallography Open Database"}, "values": {"mean_charges_e": {"Cu": 1.19, "C": 0.2, "O": -1.2, "N": -1.35, "H": 0.23, "S": 0.12}, "charges_of_unlike_sites_e": {"C1": 0.01, "C2": 0.0, "C3": 0.5, "C4": 0.55, "C5": -0.01, "C6": -0.01, "C7": 0.51, "C8": -0.03, "C9": 0.0, "C10": 0.52, "C11": 0.56, "C12": -0.03, "C13": -0.01, "O1": -1.16, "O2": -1.23, "N1": -1.32, "N2": -1.32, "N3": -1.41, "H1": 0.12, "H2": 0.11, "H3": 0.61, "H4": 0.13, "H5": 0.57, "H6": 0.07, "H7": 0.57, "H8": 0.09, "H9": 0.12, "H10": 0.09, "H11": 0.09}, "mean_basin_volumes_Å3": {"Cu": 10.5, "C": 10.1, "O": 17.4, "N": 15.3, "H": 4.9, "S": 29.4}}, "ground_state": {"method": "r²SCAN+rVV10", "program": "our DFT code", "energy_above_hull_meV_per_atom": 207, "magnetic_order": "ferromagnetic", "kind_of_order_is_decided_in_this_method": false}, "notes_on_the_results": {"notes": ["The remaining notes are on the crystal's structure and ground state.", "Its volume ends 6% smaller than in the measured structure from which it began. The calculation leaves out thermal and zero-point expansion.", "The magnetic order is undecided, since the lowest states are too close to rank with confidence."]}, "run_times": {"this_property": ["Our DFT code, r²SCAN+rVV10 single point with Bader charges (62 atoms, 64 k-points, spin-polarised): 2.9 min on 16 vCPUs (Intel Xeon)."]}}